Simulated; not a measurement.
{"formula": "CoFeTa4O12", "space_group": "Cmmm", "property": "lattice thermal conductivity", "of": {"temperature_K": 600}, "method": {"name": "the phonons' Boltzmann equation with three-phonon, four-phonon and isotope scattering but none by spins, and wave-like tunnelling between branches, on forces from r²SCAN+U", "program": "The DFT code, phono3py 4.13 and FourPhonon 1.3, with our own scripts for the force constants", "known_error": "In our test of r²SCAN near 300 K on 7 crystals with such strongly damped phonons, it was typically a factor of 1.4 from the measured value, and mostly too low. None of those was a metal or a magnet, or held hydrogen."}, "notes": ["The crystal is taken as perfectly ordered, and any mixing of its elements on one kind of site, as in a solid solution, would usually lower the conductivity, and greatly if their masses differ widely.", "The conductivity is a mean over directions, for the perfect lattice as it is at 0 K, whether or not that survives to this temperature.", "The force constants were fitted to the forces in 40 randomly displaced supercells, with Born charges found by perturbation theory with PBEsol+U, on the crystal as relaxed in that, with a U of 3.32 eV on Co and 3.5 eV on Fe.", "The strongest bonds set the cubic forces' share, which says little of a loosely held atom.", "The carriers' medians are weighted by the heat that each mode carries, and that of the free path needn't be the product of the other two. These medians follow whichever modes still carry the heat, so more scattering can raise them.", "Branches are counted from the lowest at each wavevector.", "The phonons' mesh has 490 wavevectors, and a listed mode's share of the heat is that of all its equivalent wavevectors together. The modes nearest Γ also stand for the longer waves that the mesh misses, so their shares, and those of the lowest frequencies, depend on the mesh. The four-phonon rates are sampled at random, so the lifetime and share of a mode that is scattered mostly that way can be far off.", "Tunnelling between branches is in the conductivity, and is left out of the shares of the heat and of the medians.", "An element's sites are numbered in the order in which the structure lists them.", "The heat capacity and the diffusivity too are the vibrations' alone.", "Wavevectors q are in the reciprocal axes of the conventional cell.", "The values leave out spin–orbit coupling.", "The remaining notes are on the crystal's structure and ground state.", "In our tests on oxides, the gap in r²SCAN with a U missed measured ones by 0.5 eV on average, and was about as often too wide as too narrow.", "r²SCAN+U can choose the wrong magnetic order, or give one to a crystal that really has none."], "caution": "Some of these results are doubtful; see the notes after them.", "structure": {"cell": {"a": 6.718, "b": 6.745, "c": 9.182}, "sites": [["Co", "2a", 0, 0, 0], ["Fe", "2c", 0.5, 0, 0.5], ["Ta", "4k", 0, 0, 0.3302], ["Ta", "4l", 0, 0.5, 0.1685], ["O", "4h", 0.1889, 0, 0.5], ["O", "4i", 0, 0.3119, 0], ["O", "8n", 0, 0.2932, 0.32], ["O", "8o", 0.2046, 0, 0.1769]], "relaxed_in": "r²SCAN+U (U = 2.3 eV on Co and 2.5 eV on Fe)", "starting_structure": "a calculated one from the Materials Project"}, "values": {"conductivity_W_per_m_K": 3.3, "conductivity_by_axis_W_per_m_K": {"a": 3.4, "b": 3.4, "c": 3.0}, "isotopically_pure_conductivity_W_per_m_K": 3.3, "conductivity_in_100_nm_grains_W_per_m_K": 2.8, "conductivity_by_axis_within_one_100_nm_grain_W_per_m_K": {"a": 2.9, "b": 2.9, "c": 2.5}, "frequency_below_which_heat_is_carried_in_100_nm_grains_cm-1": {"50%": 88, "90%": 331}, "percent_of_heat_by_the_lowest_three_branches_in_100_nm_grains": 34, "lattice_thermal_diffusivity_mm2_per_s": 0.98, "isochoric_heat_capacity_MJ_per_m3_K": 3.31, "heat_carriers": {"median_free_path_nm": 7.6, "median_speed_km_per_s": 2.7, "median_lifetime_ps": 2.5, "percent_of_heat_capacity_that_carries_half_the_heat": 0.96}, "frequency_below_which_heat_is_carried_cm-1": {"50%": 74, "90%": 287}, "percent_of_heat_by_frequency_cm-1": {"0 to 50": 32, "50 to 100": 33, "100 to 150": 12, "150 to 200": 6, "200 to 250": 4, "250 to 300": 4, "300 to 350": 2, "350 to 400": 1, "400 to 450": 1, "over 450": 5}, "percent_of_heat_by_branch": {"1": 19, "2": 9, "3": 15, "4": 10, "5": 17, "6": 1, "7 to 54": 29}, "modes_that_carry_the_most_heat": [{"branch": 1, "at": "q = (0, 1/7, 0)", "equivalent_wavevectors": 2, "frequency_cm-1": 17, "speed_km_per_s": 2.3, "lifetime_ps": 110, "percent_of_heat": 3.7}, {"branch": 5, "at": "q = (0, 0, 1/5)", "equivalent_wavevectors": 2, "frequency_cm-1": 49, "speed_km_per_s": 6.5, "lifetime_ps": 12, "percent_of_heat": 3.3}, {"branch": 1, "at": "q = (1/7, 0, 0)", "equivalent_wavevectors": 2, "frequency_cm-1": 17, "speed_km_per_s": 2.4, "lifetime_ps": 94, "percent_of_heat": 3.2}, {"branch": 2, "at": "q = (1/7, 0, 0)", "equivalent_wavevectors": 2, "frequency_cm-1": 22, "speed_km_per_s": 3.0, "lifetime_ps": 50, "percent_of_heat": 2.7}, {"branch": 5, "at": "q = (1/7, 1/7, 1/5)", "equivalent_wavevectors": 8, "frequency_cm-1": 73, "speed_km_per_s": 5.5, "lifetime_ps": 4.2, "percent_of_heat": 2.5}, {"branch": 1, "at": "q = (0, 0, 1/5)", "equivalent_wavevectors": 2, "frequency_cm-1": 22, "speed_km_per_s": 2.8, "lifetime_ps": 46, "percent_of_heat": 2.3}, {"branch": 5, "at": "q = (0, 1/7, 1/5)", "equivalent_wavevectors": 4, "frequency_cm-1": 65, "speed_km_per_s": 6.0, "lifetime_ps": 5.6, "percent_of_heat": 2.1}, {"branch": 1, "at": "q = (1/7, 1/7, 0)", "equivalent_wavevectors": 4, "frequency_cm-1": 31, "speed_km_per_s": 2.8, "lifetime_ps": 25, "percent_of_heat": 2.1}], "heat_capacity_weighted_anharmonic_linewidth_percent_of_frequency": 7.4, "cubic_forces_at_classical_thermal_displacements_percent_of_harmonic": 20, "four_phonon_percent_of_heat_carrying_phonons_scattering": 21, "tunnelling_percent_of_conductivity": 27}, "ground_state": {"method": "r²SCAN+U", "program": "dft", "energy_above_hull_meV_per_atom": 0, "magnetic_order": "antiferromagnetic"}, "notes_on_the_results": {"notes": ["The forces are those of the antiferromagnetic state that was calculated, at 0 K. Its spins or orbitals then have less symmetry than the crystal, so the fit averages the force constants over their domains, and misses the harmonic forces by 0.7%. Heat that the spins carry is left out, and so is their scattering of phonons. That scattering would lower the lattice's part, above all where the spins are disordered. In our test at 300 K, MnF₂, MnO and MnTe, and NiO and Fe₂O₃ with a U, came out at 0.7 to 1.4 times their measured conductivities, but Cr₂O₃ at 3.4 times.", "The conductivity would be 23% higher without four-phonon scattering, and unchanged in the relaxation-time approximation.", "Our own correction for the longest sound waves, which phono3py's mesh samples poorly, gives 10% of the conductivity.", "The grains' walls are taken to scatter every phonon. The conductivity in grains includes 0.87 W/(m K) of tunnelling, which was calculated again with the walls' scattering added to the modes' widths. The values by axis within one grain include tunnelling.", "Tunnelling isn't calculated again for the mean values without four-phonon scattering and with one isotope of each element, but is held at 0.87 W/(m K).", "By the fitted force constants, the lowest optical mode at Γ is 42 cm⁻¹, moving the atoms mostly along a, with 99% of its kinetic energy on Ta (61% on Ta1 and 38% on Ta2); and the lowest mode of the waves that double the cell, at q = (0, 0, 1/2), is 38 cm⁻¹, moving the atoms mostly along b, with 90% of its kinetic energy on Ta (47% on Ta2 and 43% on Ta1). Under 40 cm⁻¹ the fit can be off by tens of cm⁻¹, and can hide a weak instability. A mode can be low because its atoms are heavy, so these shares needn't show which atom is held most loosely. But a separate calculation by frozen waves gave 32 cm⁻¹ for the lowest optical mode at Γ and 28 cm⁻¹ for the lowest mode of the waves that double the cell. So at least one of the two calculations is off there, and the conductivity may be too.", "At 600 K its phonons are strongly damped. Heat then also shifts their frequencies, which is left out, and can change the value by a third or more.", "A separate calculation of its harmonic spectrum, by frozen waves, found no imaginary mode at its own wavevectors."]}, "run_times": {"this_property": ["Drawing of randomly displaced supercells: 3 s on 4 vCPUs (AMD EPYC).", "r²SCAN+U single point, 44 runs (spin-polarised): from 44 s (108 atoms, 3 k-points) to 3.6 min (180 atoms, 4 k-points) on 16 vCPUs (AMD EPYC), summing to 84 min.", "PBEsol+U single point, 2 runs (36 atoms, 24 k-points, spin-polarised): 45 to 56 s each on 4 vCPUs (AMD EPYC).", "PBEsol+U single point (36 atoms, 90 k-points, spin-polarised): 37 s on 16 vCPUs (AMD EPYC).", "PBEsol+U search for the lowest filling of the orbitals (36 atoms, 6 k-points, spin-polarised, light settings): 2.9 min on 4 vCPUs (AMD EPYC).", "PBEsol+U relaxation (36 atoms, 24 k-points, spin-polarised, 6 steps): 34 s on 16 vCPUs (AMD EPYC).", "PBEsol+U single point with band energies, 2 runs (36 atoms, 90 k-points, spin-polarised): 61 s (bands at 35 k-points) and 78 s (bands at 72 k-points) on 16 vCPUs (AMD EPYC).", "PBEsol+U DFPT permittivity and Born charges with their ground state (36 atoms, 32 k-points, further k-points of its own for the field's response, spin-polarised): 5.0 min on 16 vCPUs (AMD EPYC).", "phono3py and FourPhonon, phonon Boltzmann transport with three-phonon scattering and randomly sampled four-phonon processes, after a fit of force constants to given forces (18 atoms, 490 three-phonon q-points): 5.0 min on 16 vCPUs (AMD EPYC).", "Together these used 26 vCPU-hours."]}}